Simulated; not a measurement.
{"series": "Scattering at the faces of Ru (hcp), with a thin quenched layer of TiN", "what_changes": "the face", "about": "These values are gathered from the members' own records, and the series may have further members that aren't given here. A pair of members is compared in the methods that have both. The methods disagree on it if two put it in opposite orders, each by more than any stated margin, and it's otherwise too close to tell if one is within that margin. Signs are counted likewise. A percentage is null where the mean size is within the margin. Agreement between methods doesn't show that they're right.", "quantities": [{"quantity": "drift_lost", "methods_and_checks": ["Plane-wave PAW DFT in the DFT code gave the probabilities with which the face reflects each Bloch state at the Fermi level of a half-infinite crystal into each other one. Boltzmann's equation then gave what that costs a current along the face, with the crystal's own band velocities and one mean free path for all states. Nothing is fitted. Structures were relaxed in r²SCAN (with rVV10 under a sheet), in cells about 1 nm wide, but for steps and ordered layers. A learned potential first relaxed any defects and roughness, and annealed or melted any cover that was laid at random, which may have ordered. All methods share those structures. Faces and their endings were chosen by their geometry, and not by their energies. drift_lost is 0 for a face that keeps every electron's velocity along it, and 1 for a diffuse one, and it passes 1 where electrons are turned back. One minus it is the specularity that gives a thick film the same resistivity under Fuchs' boundary condition on this crystal's own Fermi surface. That isn't the one that the free-electron formula would fit, nor the share that keeps its wavevector. The added resistivity times the thickness is for one such face on a film that is much thicker than the mean free path, and doesn't depend on that path. Both are means over the current's directions in the face, unless one is named. A point defect's cross-section is the rise in drift_lost over the flat bare face's, times the area for each defect. The atoms are frozen. Left out are roughness on scales beyond the cell, any conduction by surface states or by a covering layer itself, collisions while an electron lingers at the face, and a thin film's own quantised bands. This method missed its lab check. The main method differed from 14 measured rises in resistivity of thin single-crystal films, of 6 elemental metals, by a factor of 1.8 on average (all too low), with a guessed roughness or cover and the other face diffuse. In the one magnet it was over fourfold too low. It differed from 12 measured effects of covering or roughening a face by a factor of 2.0 on average, and on differences between one metal's covers did hardly better than predicting none. Nearly all of those measurements are from one laboratory. No compound has a firm check. Earlier calculations of scattering at faces missed too. For adsorbates in eight small cells, a cutoff of 570 eV, a thicker slab and a denser self-consistent mesh each moved drift_lost by at most 1.5%, four times the summed k-points by at most 3% (but one bare face's by 7%), and a deeper and finer relaxation by at most 6%. Cells 1.5 times as wide moved it by at most 3% for four rough faces and by +13% for an oxidised one, and raised four lone adsorbates' cross-sections by 0 to 23%. A smearing of 0.2 eV can itself change a face's reflections. Quantum wave packets, in tight-binding models fitted to DFT, were run on wide unrelaxed films 4 to 10 nm thick, with a lifetime of 15 fs. Their rise over the bulk's resistivity was the following multiple of this model's for the same finite film: 1.07 to 1.4 for rough Cu(111) and Cu(100), 1.4 to 1.6 for rough Rh(111), 1.6 to 2.4 for rough Mo(100), 0.8 to 0.9 for flat Cu(111), 1.2 to 1.3 for flat Rh(111), and 1.6 to 1.9 for flat Mo(100). On flat Cu(100) they gave a rise of 2 to 4%, where this model gives under 0.5%."], "members": [{"member": "Ru(0001)", "note": "So thin a layer of TiN can crystallise as it cools, and its scattering then hangs on how its count of atoms fits the cell. Here one sample formed planes, of 22+22 atoms. Sample 2 of the layer is at least partly crystalline: in its most ordered slice of 16 heavy atoms, the strongest Bragg peak off the normal is 0.99 of the way from that of random places to a lattice's.", "r²SCAN": 0.67, "PBEsol": 0.675, "LAK": 0.669}, {"member": "Ru(10-10), ending in Ru that lies 0.78 Å above the next layer", "note": "So thin a layer of TiN can crystallise as it cools, and its scattering then hangs on how its count of atoms fits the cell. Sample 1 of the layer is at least partly crystalline: in its most ordered slice of 16 heavy atoms, the strongest Bragg peak off the normal is 0.85 of the way from that of random places to a lattice's. Its own record has a further doubt.", "r²SCAN": 0.711, "PBEsol": 0.72, "LAK": 0.703}, {"member": "Ru(10-11), ending in Ru that lies 0.34 Å above the next layer", "note": "So thin a layer of TiN can crystallise as it cools, and its scattering then hangs on how its count of atoms fits the cell. Sample 1 of the layer is at least partly crystalline: in its most ordered slice of 16 heavy atoms, the strongest Bragg peak off the normal is 0.81 of the way from that of random places to a lattice's. Its two samples' drift_lost differs by 0.06.", "r²SCAN": 0.855, "PBEsol": 0.858, "LAK": 0.859}, {"member": "Ru(11-20)", "note": "So thin a layer of TiN can crystallise as it cools, and its scattering then hangs on how its count of atoms fits the cell. Here each sample formed planes, of 15+16+5 or 14+12+10 atoms. Sample 1 of the layer is at least partly crystalline: in its most ordered slice of 16 heavy atoms, the strongest Bragg peak off the normal is 0.92 of the way from that of random places to a lattice's. Its two samples' drift_lost differs by 0.08.", "r²SCAN": 0.685, "PBEsol": 0.688, "LAK": 0.685}], "agreement": {"margin": 0.02, "all methods": {"on_each_member's_sign": {"agree": 4, "disagree": 0}, "on_each_pair's_order": {"agree": 4, "disagree": 0, "too_close_to_tell": 2}}, "PBEsol against r²SCAN": {"on_each_member's_sign": {"agree": 4, "disagree": 0}, "on_each_pair's_order": {"agree": 5, "disagree": 0, "too_close_to_tell": 1}, "mean_difference": 0.005, "mean_absolute_difference_as_percent_of_the_mean_size": 0.7, "mean_absolute_difference_in_changes_between_members_as_percent_of_their_mean_size": 3.4}, "LAK against r²SCAN": {"on_each_member's_sign": {"agree": 4, "disagree": 0}, "on_each_pair's_order": {"agree": 4, "disagree": 0, "too_close_to_tell": 2}, "mean_difference": -0.00125, "mean_absolute_difference_as_percent_of_the_mean_size": 0.4, "mean_absolute_difference_in_changes_between_members_as_percent_of_their_mean_size": 6.4}}}, {"quantity": "one face's added resistivity times the film's thickness, in µΩ cm nm", "methods_and_checks": ["Plane-wave PAW DFT in the DFT code gave the probabilities with which the face reflects each Bloch state at the Fermi level of a half-infinite crystal into each other one. Boltzmann's equation then gave what that costs a current along the face, with the crystal's own band velocities and one mean free path for all states. Nothing is fitted. Structures were relaxed in r²SCAN (with rVV10 under a sheet), in cells about 1 nm wide, but for steps and ordered layers. A learned potential first relaxed any defects and roughness, and annealed or melted any cover that was laid at random, which may have ordered. All methods share those structures. Faces and their endings were chosen by their geometry, and not by their energies. drift_lost is 0 for a face that keeps every electron's velocity along it, and 1 for a diffuse one, and it passes 1 where electrons are turned back. One minus it is the specularity that gives a thick film the same resistivity under Fuchs' boundary condition on this crystal's own Fermi surface. That isn't the one that the free-electron formula would fit, nor the share that keeps its wavevector. The added resistivity times the thickness is for one such face on a film that is much thicker than the mean free path, and doesn't depend on that path. Both are means over the current's directions in the face, unless one is named. A point defect's cross-section is the rise in drift_lost over the flat bare face's, times the area for each defect. The atoms are frozen. Left out are roughness on scales beyond the cell, any conduction by surface states or by a covering layer itself, collisions while an electron lingers at the face, and a thin film's own quantised bands. This method missed its lab check. The main method differed from 14 measured rises in resistivity of thin single-crystal films, of 6 elemental metals, by a factor of 1.8 on average (all too low), with a guessed roughness or cover and the other face diffuse. In the one magnet it was over fourfold too low. It differed from 12 measured effects of covering or roughening a face by a factor of 2.0 on average, and on differences between one metal's covers did hardly better than predicting none. Nearly all of those measurements are from one laboratory. No compound has a firm check. Earlier calculations of scattering at faces missed too. For adsorbates in eight small cells, a cutoff of 570 eV, a thicker slab and a denser self-consistent mesh each moved drift_lost by at most 1.5%, four times the summed k-points by at most 3% (but one bare face's by 7%), and a deeper and finer relaxation by at most 6%. Cells 1.5 times as wide moved it by at most 3% for four rough faces and by +13% for an oxidised one, and raised four lone adsorbates' cross-sections by 0 to 23%. A smearing of 0.2 eV can itself change a face's reflections. Quantum wave packets, in tight-binding models fitted to DFT, were run on wide unrelaxed films 4 to 10 nm thick, with a lifetime of 15 fs. Their rise over the bulk's resistivity was the following multiple of this model's for the same finite film: 1.07 to 1.4 for rough Cu(111) and Cu(100), 1.4 to 1.6 for rough Rh(111), 1.6 to 2.4 for rough Mo(100), 0.8 to 0.9 for flat Cu(111), 1.2 to 1.3 for flat Rh(111), and 1.6 to 1.9 for flat Mo(100). On flat Cu(100) they gave a rise of 2 to 4%, where this model gives under 0.5%."], "members": [{"member": "Ru(0001)", "note": "So thin a layer of TiN can crystallise as it cools, and its scattering then hangs on how its count of atoms fits the cell. Here one sample formed planes, of 22+22 atoms. Sample 2 of the layer is at least partly crystalline: in its most ordered slice of 16 heavy atoms, the strongest Bragg peak off the normal is 0.99 of the way from that of random places to a lattice's.", "r²SCAN": 4.8, "PBEsol": 4.85, "LAK": 4.8}, {"member": "Ru(10-10), ending in Ru that lies 0.78 Å above the next layer", "note": "So thin a layer of TiN can crystallise as it cools, and its scattering then hangs on how its count of atoms fits the cell. Sample 1 of the layer is at least partly crystalline: in its most ordered slice of 16 heavy atoms, the strongest Bragg peak off the normal is 0.85 of the way from that of random places to a lattice's. Its own record has a further doubt.", "r²SCAN": 4.81, "PBEsol": 4.88, "LAK": 4.75}, {"member": "Ru(10-11), ending in Ru that lies 0.34 Å above the next layer", "note": "So thin a layer of TiN can crystallise as it cools, and its scattering then hangs on how its count of atoms fits the cell. Sample 1 of the layer is at least partly crystalline: in its most ordered slice of 16 heavy atoms, the strongest Bragg peak off the normal is 0.81 of the way from that of random places to a lattice's. Its two samples' drift_lost differs by 0.06.", "r²SCAN": 7.71, "PBEsol": 7.77, "LAK": 7.73}, {"member": "Ru(11-20)", "note": "So thin a layer of TiN can crystallise as it cools, and its scattering then hangs on how its count of atoms fits the cell. Here each sample formed planes, of 15+16+5 or 14+12+10 atoms. Sample 1 of the layer is at least partly crystalline: in its most ordered slice of 16 heavy atoms, the strongest Bragg peak off the normal is 0.92 of the way from that of random places to a lattice's. Its two samples' drift_lost differs by 0.08.", "r²SCAN": 5.27, "PBEsol": 5.32, "LAK": 5.26}], "agreement": {"margin": 0.3, "all methods": {"on_each_member's_sign": {"agree": 4, "disagree": 0}, "on_each_pair's_order": {"agree": 5, "disagree": 0, "too_close_to_tell": 1}}, "PBEsol against r²SCAN": {"on_each_member's_sign": {"agree": 4, "disagree": 0}, "on_each_pair's_order": {"agree": 5, "disagree": 0, "too_close_to_tell": 1}, "mean_difference": 0.0575, "mean_absolute_difference_as_percent_of_the_mean_size": 1.0, "mean_absolute_difference_in_changes_between_members_as_percent_of_their_mean_size": 0.8}, "LAK against r²SCAN": {"on_each_member's_sign": {"agree": 4, "disagree": 0}, "on_each_pair's_order": {"agree": 5, "disagree": 0, "too_close_to_tell": 1}, "mean_difference": -0.0125, "mean_absolute_difference_as_percent_of_the_mean_size": 0.4, "mean_absolute_difference_in_changes_between_members_as_percent_of_their_mean_size": 2.7}}}]}